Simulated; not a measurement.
{"formula": "FeInAlF6", "space_group": "C2", "property": "refractive index and optical absorption", "method": {"name": "r²SCAN+U by independent particles, moved to HSE06's gap, without excitons, local fields, phonons or spin–orbit coupling", "program": "dft", "known_error": "We have no test on magnets, and in our tests on 54 other crystals with direct gaps over 1.2 eV, it missed the refractive index measured below the gap by 3% on average."}, "notes": ["In a magnet one shift for all transitions is crude, and those within an ion's own shell, which colour many such crystals, are missing.", "Spin–orbit coupling, which is left out, may change the gap and this spectrum.", "The onsets share the error of HSE06's gap. In our tests on 44 magnetic insulators of 3d metals, HSE06 missed the measured gap, mostly an edge of absorption, by 0.7 eV on average, and was usually too wide.", "Coordinates of k are in the reciprocal axes of the conventional cell.", "The remaining notes are on the crystal's structure and ground state.", "The crystal's structure is within 0.1 Å of space group P312.", "In our tests on five chlorides and bromides, the gap in r²SCAN with a U was up to 1.5 eV too narrow. We have tested no fluoride, whose gap may be several eV too narrow.", "r²SCAN+U can choose the wrong magnetic order, or give one to a crystal that really has none.", "With a U, an order of the d orbitals can distort a crystal far more than it really does."], "caution": "The crystal's structure or ground state is in some doubt; see the notes after the results.", "values": {"refractive_index_at_long_wavelengths": 1.57, "electronic_permittivity": 2.48, "refractive_index_at_589_nm": 1.61, "refractive_index_at_589_nm_by_polarisation": {"along c": 1.59, "along b": 1.61, "along a": 1.61}, "birefringence_at_long_wavelengths": 0.015, "birefringence_at_589_nm": 0.022, "abbe_number": 26, "onset_of_direct_absorption_at_1_per_μm_eV": 4.96, "onset_above_band_gap_eV": 0.99, "onset_of_direct_absorption_at_10_per_μm_eV": 5.09, "direct_absorption_at_589_nm_per_μm": 0, "efficiency_of_an_ideal_solar_cell_0.5_μm_thick_by_direct_absorption_percent": 0.0}, "structure": {"cell": {"a": 5.262, "b": 9.136, "c": 5.896, "beta": 90.12}, "sites": [["Fe", "2a", 0, 0, 0], ["In", "2b", 0, 0.6645, 0.5], ["Al", "2a", 0, 0.3332, 0], ["F", "4c", 0.1213, 0.1843, 0.8263], ["F", "4c", 0.1562, 0.4676, 0.8233], ["F", "4c", 0.212, 0.8442, 0.8296]], "relaxed_in": "r²SCAN+U (U = 2.5 eV on Fe)", "starting_structure": "a calculated one from the Alexandria database"}, "ground_state": {"method": "r²SCAN+U", "program": "dft", "energy_above_hull_meV_per_atom": 55, "magnetic_order": "ferromagnetic", "kind_of_order_is_decided_in_this_method": false}, "notes_on_the_results": {"notes": ["Every transition is moved up by 0.68 eV, which makes the least direct gap 3.98 eV, as in HSE06. That is also its band gap, to within 0.02 eV.", "The transition across r²SCAN+U's least direct gap, at the zone-boundary point k = (0, 1, 0), is forbidden or nearly so: its Kane energy 2|p|²/m is under 0.01 eV. The first transition at that point whose mean Kane energy is 1 eV or more lies 0.98 eV higher.", "Direct absorption that is under 1 per μm, but can still matter in a thick piece, begins at the least direct gap of 3.98 eV.", "Some polarisation reaches 1 per μm at 4.94 eV, and at 5.14 eV all of them do, a spread of 0.20 eV. The first polarisation lies along b and the last along c, 90° apart.", "Up to 11 eV, the mean ε₂, smoothed, has peaks of 2.9 at 5.7 eV, 2.6 at 6.8 eV and 1.3 at 10.5 eV.", "The remaining notes are on the crystal's structure and ground state.", "The crystal's relaxation began in space group P312 with 9 atoms in the primitive cell, and didn't keep that symmetry.", "The magnetic order is undecided, since the lowest states are too close to rank with confidence.", "The gap depends on the order: in r²SCAN+U and on the same k-points, another state, with opposed spins and no net moment, has a gap that is 0.06 eV wider."]}, "run_times": {"this_property": ["HSE06 single point with band energies (9 atoms, 36 k-points, bands at 4 k-points, spin-polarised): 28 s on 16 vCPUs (AMD EPYC).", "r²SCAN+U single point with independent-particle optics, 2 runs (9 atoms, 288 k-points, spin-polarised): 49 s (1 k-point for the optics, 21 empty bands) and 2.9 min (35 empty bands) on 16 vCPUs (AMD EPYC).", "Together these used 66 vCPU-minutes."]}}